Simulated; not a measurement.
{"title": "On bare amorphous Al₂O₃, one Al atom takes 3 Cl and then 2 py", "sort": "ligand addition", "process": "A model of a step in thermal atomic layer etching. Materials and reagents are varied systematically, so this pair needn't be a known or workable etch.", "surface": "bare amorphous Al₂O₃. The reacting atom is one of the top Al atoms, chosen for its low coordination. It starts with 3 O as neighbours.", "notation": "Each energy is that of its equation's right side less the left, so it's negative where energy is released. What isn't in square brackets is a gas. py is pyridine.", "series": [{"series": "On oxides, a metal atom takes 3 Cl and then 2 py", "what_changes": "the surface", "here": "bare amorphous Al₂O₃"}, {"series": "On bare amorphous Al₂O₃, one Al atom takes 3 Cl and then 2 of a neutral base", "what_changes": "the ligand", "here": "py"}, {"series": "On bare amorphous Al₂O₃, one Al atom takes 3 Cl and then one py after another", "what_changes": "their number", "here": 2}], "method": {"slab": "The slab was cut from a glass that the learned potential PET-MAD-S 1.6 quenched from the melt, and that r²SCAN+rVV10 relaxed to zero stress. Its lower part is held, and carries three split water molecules. That potential placed the water, and annealed the slab, and r²SCAN+rVV10 then chose among several forms. For this record DFT relaxed all but the 52 held atoms of the slab's 99 (Al₃₆H₆O₅₇), in a periodic cell of 10.36 by 10.70 Å at 90° (1.11 nm²) that is 30 Å high.", "dft": "Plane-wave PAW DFT in our DFT code, with a cutoff of 570 eV (around which the plane waves fade out), the Γ point alone, Gaussian smearing of 0.02 eV and a dipole correction. Each gas is one molecule in a box, at the same cutoff. Structures were converged on r²SCAN+rVV10's own forces, to 0.03 eV/Å unless a doubt says otherwise, by our optimiser, in which a learned potential only chooses the next point. Each energy is then a single point with a search for lower electronic states, magnetic ones included. The values in HSE06-D3(BJ), rev-vdW-DF2, RPBE and ωB97M-V are such single points on r²SCAN+rVV10's structures, and not those methods' own minima or saddles. RPBE has no dispersion term, so can put a state that dispersion binds, as it does a large adsorbed molecule, far too high.", "search": "Each changed surface was searched with the potential PET-MAD-S 1.6, learned from r²SCAN without spin, with D3(BJ) added, in 624 to 720 relaxations from random starts, short hot dynamics, ligands placed anew, hops of anions and hops of protons. Only forms in which every ligand is whole and bonded to the reacting atom, and no other metal atom has moved by over 1.6 Å, were counted. Those counts include a deeper search, from new starts and with more moves of anions, for the surface with 3 Cl and 1 py on its Al atom and 3 H on its O atoms, the surface with 3 Cl and 2 py on its Al atom and 3 H on its O atoms and the surface without its Al atom and with 3 H in its place. Some of its starts had the Cl and OH where other ligands' searches had put them. The vacancy was also searched without the limit on moves, which gained 0.1 eV at most. Molecules' shapes and spins were searched with the learned potential OrbMol-v2. DFT relaxed the lowest one or few of each, and its own lowest is given. A lower form may exist."}, "known_errors": ["This sort of step hasn't been checked against measurements on surfaces.", "A search with twice the effort and another seed led DFT to a form of one of the changed surfaces over 0.1 eV lower in 11 of 46 repeated cases (by up to 1.33 eV). Those repeats were made without any deeper search. On halides, slabs with 1.5 to 2.1 times the atoms changed 12 cases' energies by 0.076 eV on average (2.1% of their mean size), and by at most 0.22. VASP, on the same structures and where it found the same total moments, changed 26 cases' energies by 0.035 eV on average (1.3% of their mean size), and by at most 0.18. A finer k-mesh changed 24 cases' energies by 0.007 eV on average (0.2% of their mean size), and by at most 0.08.", "With two or more ligands on the atom, one search alone can miss a far lower form. ", "Molecules and crystals passed our check of the changes between like cases, against measured or tabulated enthalpies, which include the vibrations that these energies lack. r²SCAN+rVV10's mean errors, with their shares of the enthalpies' mean size, were 0.17 eV (5%) for 19 sublimations of halides, 0.10 eV (9%) for 13 gaseous dimers and adducts, 0.31 eV (33%) for 9 gas reactions that each exchange two to four F for Cl (half of it from InF₃ alone) and 0.33 eV (35%) for 4 reactions that form gaseous acetylacetonates. In the first two groups its values mostly lie above the enthalpies. On r²SCAN+rVV10's structures the four shares were 4, 8, 50 and 52% in HSE06-D3(BJ); 11, 10, 39 and 46% in rev-vdW-DF2; 43, 42, 41 and 53% in RPBE; 4, 5, 35 and 24% in ωB97M-V.", "Energies are electronic ones, extrapolated to no smearing, with no zero-point, thermal or entropy terms and no spin–orbit coupling. They hold for this slab and coverage, and the slab's size wasn't varied for this case.", "These are differences between minima. No barrier was calculated, nor any decomposition of the ligands, and each gas is the one written molecule, though some would condense or form larger ones."], "doubts": ["This is one patch of 1.1 nm² of one glass, whose sites differ from each other and from other patches'.", "Some of these results are doubtful; see the notes after them."], "values": [{"quantity": "energy to take up the last ligand", "definition": "[the surface with 3 Cl and 1 py on its Al atom and 3 H on its O atoms] + pyridine → [the surface with 3 Cl and 2 py on its Al atom and 3 H on its O atoms]", "eV": {"r²SCAN+rVV10": -0.59, "HSE06-D3(BJ)": -0.63, "rev-vdW-DF2": -0.52, "RPBE": 0.57, "ωB97M-V": -0.66}, "agreement": "The 4 methods with dispersion agree on the sign, and span 0.14 eV, or 24% of r²SCAN+rVV10's value. RPBE, without dispersion, has the opposite sign to r²SCAN+rVV10."}, {"quantity": "energy for the atom to leave with its ligands", "definition": "[the surface with 3 Cl and 2 py on its Al atom and 3 H on its O atoms] → [the surface without its Al atom and with 3 H in its place] + AlCl₃(py)₂", "eV": {"r²SCAN+rVV10": 2.44, "HSE06-D3(BJ)": 2.6, "rev-vdW-DF2": 2.28, "RPBE": 0.27, "ωB97M-V": 2.67}, "agreement": "The 4 methods with dispersion agree on the sign, and span 0.39 eV, or 16% of r²SCAN+rVV10's value. RPBE, without dispersion, has the same sign as r²SCAN+rVV10."}, {"quantity": "energy of the whole removal from this site", "definition": "[the starting surface] + 3 HCl + 2 pyridine → [the surface without its Al atom and with 3 H in its place] + AlCl₃(py)₂", "eV": {"r²SCAN+rVV10": -4.66, "HSE06-D3(BJ)": -4.53, "rev-vdW-DF2": -4.25, "RPBE": -3.32, "ωB97M-V": -4.48}, "agreement": "The 4 methods with dispersion agree on the sign, and span 0.41 eV, or 9% of r²SCAN+rVV10's value. RPBE, without dispersion, has the same sign as r²SCAN+rVV10."}], "notes": ["In the search for the surface with 3 Cl and 1 py on its Al atom and 3 H on its O atoms, the learned potential met a form 0.36 eV below its own lowest, in which a ligand was no longer bonded to the reacting atom, and which DFT didn't calculate. That form was passed over, so the state may be metastable.", "With 3 Cl and 1 py, 1 proton lies under the surface, and no way there was calculated. So that state's energy isn't that of binding on top.", "With 3 Cl and 1 py, 1 of the surface's own O has changed site. That state's energy includes this, on which the methods can differ much.", "With 3 Cl and 1 py, the Al atom has moved 3.2 Å from its site, and is already partly removed.", "In the search for the surface with 3 Cl and 2 py on its Al atom and 3 H on its O atoms, the learned potential met a form 0.35 eV below its own lowest, in which a ligand was no longer bonded to the reacting atom, and which DFT didn't calculate. That form was passed over, so the state may be metastable.", "With 3 Cl and 2 py, 1 proton lies under the surface, and no way there was calculated. So that state's energy isn't that of binding on top.", "With 3 Cl and 2 py, 1 of the surface's own O has changed site. That state's energy includes this, on which the methods can differ much.", "With 3 Cl and 2 py, the Al atom has moved 3.9 Å from its site, and is already partly removed.", "Around the vacancy, 1 of the surface's own O has changed site. That state's energy includes this, on which the methods can differ much."], "states": {"about": "All of these are r²SCAN+rVV10's, unless a key names another method. An atom's number is its place in the cell, and a bonded neighbour is any atom within about 1.3 times the sum of the covalent radii. A slab's gap and edges are those of the whole thin slab at its k-points, surface states and underside included, so they aren't the material's own. Where a molecule has no bound empty level, its LUMO is a state of its box. The dipole is the whole cell's, and is positive where its positive end is on top. Numbers differ from state to state. Positions are those of the reacting atom, its ligands and their bonded neighbours, or of the atoms around a vacancy, with the vacuum along +z.", "each": [{"state": "the starting surface", "formula": "Al₃₆H₆O₅₇", "bonded_neighbours_Å": {"Al88": "O71 1.67, O82 1.67, O61 1.76"}, "bonds_that_tie_it_to_the_surface_Å": {"Al88": [1.67, 1.67, 1.76]}, "bader_charges_e": {"Al88": 2.54}, "gap_eV": {"r²SCAN+rVV10": 4.33, "HSE06-D3(BJ)": 5.39}, "band_edges_from_the_vacuum_eV": {"r²SCAN+rVV10": {"highest_filled": -7.2, "lowest_empty": -2.87}, "HSE06-D3(BJ)": {"highest_filled": -8.03, "lowest_empty": -2.64}}, "dipole_e_Å": -0.65, "positions_Å": "O61 0.70 5.59 14.79; O71 -1.60 6.80 16.09; O82 1.18 8.15 15.52; Al88 -0.02 6.99 15.59"}, {"state": "the surface with 3 Cl and 1 py on its Al atom and 3 H on its O atoms", "formula": "Al₃₆C₅H₁₄NO₅₇Cl₃", "other_starts_relaxed_by_dft_lie_higher_by_eV": [0.16, 0.27, 0.27, 0.87, 0.87, 0.92, 1.09], "bonded_neighbours_Å": {"Al88": "O81 1.79, N104 1.96, Cl115 2.13, Cl100 2.37, Cl116 2.38", "H101": "O76 0.96", "H102": "O61 0.96", "H103": "O82 0.99"}, "bonds_that_tie_it_to_the_surface_Å": {"Al88": [1.79]}, "ligands'_bonds_to_metal_atoms_Å": ["Cl: Cl100–Al75 2.27, Cl100–Al88 2.37", "py: N104–Al88 1.96", "Cl: Cl115–Al88 2.13", "Cl: Cl116–Al88 2.38, Cl116–Al89 2.32"], "rise_from_its_starting_place_Å": 1.84, "bader_charges_e": {"Al88": 2.52, "Cl100": -0.84, "N104": -1.51, "Cl115": -0.84, "Cl116": -0.84, "sum over the ligands": -2.49}, "gap_eV": {"r²SCAN+rVV10": 3.35, "HSE06-D3(BJ)": 4.58}, "dipole_e_Å": -0.03}, {"state": "the surface with 3 Cl and 2 py on its Al atom and 3 H on its O atoms", "formula": "Al₃₆C₁₀H₁₉N₂O₅₇Cl₃", "other_starts_relaxed_by_dft_lie_higher_by_eV": [0.07, 0.41, 0.71, 0.72, 0.72], "bonded_neighbours_Å": {"Al88": "O81 1.90, N104 2.09, N117 2.13, Cl115 2.22, Cl116 2.36, Cl100 2.42", "H101": "O76 0.96", "H102": "O61 0.96", "H103": "O82 0.99"}, "bonds_that_tie_it_to_the_surface_Å": {"Al88": [1.9]}, "ligands'_bonds_to_metal_atoms_Å": ["Cl: Cl100–Al75 2.28, Cl100–Al88 2.42", "py: N104–Al88 2.09", "Cl: Cl115–Al88 2.22", "Cl: Cl116–Al88 2.36, Cl116–Al89 2.36", "py: N117–Al88 2.13"], "rise_from_its_starting_place_Å": 2.21, "bader_charges_e": {"Al88": 2.53, "Cl100": -0.84, "N104": -1.44, "Cl115": -0.83, "Cl116": -0.84, "N117": -1.43, "sum over the ligands": -2.5}, "gap_eV": {"r²SCAN+rVV10": 3.94, "HSE06-D3(BJ)": 4.94}, "band_edges_from_the_vacuum_eV": {"r²SCAN+rVV10": {"highest_filled": -6.82, "lowest_empty": -2.88}, "HSE06-D3(BJ)": {"highest_filled": -7.43, "lowest_empty": -2.49}}, "dipole_e_Å": -0.29, "positions_Å": "O61 1.28 7.92 15.42; Al75 -1.29 2.34 15.49; O76 -6.00 3.30 12.54; O81 -1.74 4.11 15.92; O82 0.72 5.51 14.73; Al88 -1.63 4.26 17.81; Al89 -2.76 5.45 15.14; Cl100 -0.38 2.20 17.57; H101 -5.69 2.67 11.88; H102 0.74 8.70 15.58; H103 0.55 6.46 14.96; N104 0.14 5.36 17.87; C105 0.13 6.52 18.55; C106 1.28 7.24 18.82; C107 2.50 6.75 18.38; C108 2.52 5.56 17.68; C109 1.32 4.90 17.44; H110 -0.83 6.85 18.91; H111 1.20 8.17 19.37; H112 3.42 7.29 18.58; H113 3.44 5.14 17.30; H114 1.31 3.98 16.88; Cl115 -1.59 4.35 20.02; Cl116 -2.82 6.25 17.36; N117 -3.38 3.06 18.09; C118 -3.26 1.87 18.70; C119 -4.30 0.97 18.81; C120 -5.54 1.30 18.28; C121 -5.69 2.56 17.72; C122 -4.60 3.41 17.66; H123 -2.29 1.64 19.11; H124 -4.13 0.02 19.29; H125 -6.37 0.61 18.31; H126 -6.63 2.88 17.29; H127 -4.68 4.39 17.22"}, {"state": "pyridine", "formula": "C₅H₅N", "bader_charges_e": {"N1": -1.24}}, {"state": "the surface without its Al atom and with 3 H in its place", "formula": "Al₃₅H₉O₅₇", "other_starts_relaxed_by_dft_lie_higher_by_eV": [0.63, 0.64, 0.72, 0.78, 0.79], "bonded_neighbours_Å": {"H99": "O71 0.96", "H100": "O82 1.01", "H101": "O61 0.96", "O61": "H101 0.96, Al73 1.76", "O82": "H100 1.01, Al80 1.75, Al54 1.78", "Al54": "O79 1.78, O82 1.78, O56 1.88, O42 1.93, O89 1.96", "Al80": "O69 1.67, O82 1.75, O46 1.79, O76 1.82", "Al73": "O85 1.70, O61 1.76, O57 1.81, O76 1.83", "Al88": "O89 1.73, O56 1.75, O81 1.78, O78 1.82", "Al75": "O89 1.80, O71 1.81, O77 1.82, O79 1.85, O67 1.91", "Al63": "O48 1.81, O79 1.82, O66 1.86, O52 1.86, O77 1.94"}, "gap_eV": {"r²SCAN+rVV10": 4.41, "HSE06-D3(BJ)": 5.43}, "dipole_e_Å": -0.17, "positions_Å": "Al54 9.90 4.70 13.91; O61 11.55 8.04 15.50; Al63 10.73 1.31 13.69; O71 7.02 2.21 15.61; Al73 13.11 8.31 14.74; Al75 8.63 2.67 14.93; Al80 12.75 5.33 14.39; O82 11.09 5.69 14.79; Al88 7.49 5.47 14.79; H99 6.67 2.26 16.50; H100 10.97 6.64 15.09; H101 11.05 8.84 15.70"}, {"state": "AlCl₃(py)₂", "formula": "AlC₁₀H₁₀N₂Cl₃", "bonded_neighbours_Å": {"Al1": "N16 2.11, N5 2.11, Cl2 2.17, Cl3 2.17, Cl4 2.18"}, "bader_charges_e": {"Al1": 2.5, "Cl2": -0.84, "Cl3": -0.84, "Cl4": -0.84, "N5": -1.42, "N16": -1.42}, "homo_lumo_gap_eV": {"r²SCAN+rVV10": 4.33, "HSE06-D3(BJ)": 5.3}, "positions_Å": "Al1 11.58 9.10 9.75; Cl2 11.27 10.79 11.09; Cl3 12.70 9.36 7.91; Cl4 10.76 7.16 10.27; N5 13.38 8.55 10.70; C6 14.00 7.45 10.22; C7 15.19 6.98 10.74; C8 15.77 7.65 11.80; C9 15.14 8.78 12.30; C10 13.95 9.19 11.73; H11 13.50 6.96 9.39; H12 15.64 6.09 10.31; H13 16.71 7.30 12.23; H14 15.56 9.34 13.13; H15 13.42 10.07 12.08; N16 9.74 9.58 8.83; C17 8.65 9.53 9.61; C18 7.39 9.83 9.14; C19 7.23 10.20 7.81; C20 8.35 10.25 7.00; C21 9.59 9.93 7.54; H22 8.82 9.25 10.64; H23 6.54 9.78 9.82; H24 6.25 10.43 7.42; H25 8.28 10.52 5.96; H26 10.49 9.96 6.96"}, {"state": "HCl", "formula": "HCl", "bonded_neighbours_Å": {"H1": "Cl2 1.28"}, "bader_charges_e": {"H1": 0.29, "Cl2": -0.29}}]}, "notes_on_the_results": {"doubts": ["In the surface with 3 Cl and 2 py on its Al atom and 3 H on its O atoms the ligands come within 2.3 Å of their periodic images, so its energy is that of a crowded layer."]}, "run_times": ["r²SCAN+rVV10 relaxation in our DFT code, with the learned potential PET-MAD choosing the steps, 27 runs (99 to 127 atoms): 27 to 136 s each on 16 vCPUs (AMD EPYC, AMD EPYC 9755, Intel Xeon, Intel Xeon 6975P-C).", "r²SCAN+rVV10 single point in our DFT code, with a search for lower electronic states, 27 runs (99 to 127 atoms): 37 to 323 s each on 16 vCPUs (AMD EPYC, AMD EPYC 9755, Intel Xeon, Intel Xeon 6975P-C).", "search for low forms with the learned potential PET-MAD and D3(BJ), 24 runs (101 to 129 atoms): 808 to 4,331 s each on 16 vCPUs (AMD EPYC, Intel Xeon).", "search for low forms with the learned potential PET-MAD and D3(BJ), 2 runs (99 atoms): 2,168 to 2,262 s each on 32 vCPUs (AMD EPYC).", "rev-vdW-DF2 single point in our DFT code, with a search for lower electronic states, 5 runs (99 to 127 atoms): 28 to 135 s each on 16 vCPUs (AMD EPYC, AMD EPYC 9755, Intel Xeon, Intel Xeon 6975P-C).", "RPBE single point in our DFT code, with a search for lower electronic states, 5 runs (99 to 127 atoms): 33 to 96 s each on 16 vCPUs (AMD EPYC, AMD EPYC 9755, Intel Xeon, Intel Xeon 6975P-C).", "HSE06-D3(BJ) single point in our DFT code, with a search for lower electronic states (99 atoms): 18 s on one H200.", "ωB97M-V single point in our DFT code, with a search for lower electronic states (99 atoms): 24 s on one H200.", "HSE06-D3(BJ) single point in our DFT code, with a search for lower electronic states, 2 runs (116 to 127 atoms): 15 to 16 s each on one H100.", "ωB97M-V single point in our DFT code, with a search for lower electronic states, 2 runs (116 to 127 atoms): 28 to 33 s each on one H100.", "search for a molecule's low forms with the learned potential OrbMol-v2, 3 runs (2 to 26 atoms): 9 to 96 s each on 8 vCPUs (AMD EPYC, Intel Xeon).", "r²SCAN+rVV10 relaxation of a molecule in our DFT code, with the learned potential OrbMol-v2 choosing the steps, 3 runs (2 to 26 atoms): 13 to 208 s each on 16 vCPUs (AMD EPYC, Intel Xeon).", "r²SCAN+rVV10 single point of a molecule in our DFT code, with a search for lower electronic states, 2 runs (2 to 11 atoms): 37 to 74 s each on 8 vCPUs (AMD EPYC).", "rev-vdW-DF2 single point of a molecule in our DFT code, with a search for lower electronic states, 2 runs (2 to 11 atoms): 21 to 30 s each on 8 vCPUs (AMD EPYC).", "RPBE single point of a molecule in our DFT code, with a search for lower electronic states, 2 runs (2 to 11 atoms): 9 to 16 s each on 8 vCPUs (AMD EPYC).", "HSE06-D3(BJ) single point of a molecule in our DFT code, with a search for lower electronic states, 2 runs (2 to 11 atoms): 17 to 37 s each on 8 vCPUs (AMD EPYC).", "ωB97M-V single point of a molecule in our DFT code, with a search for lower electronic states, 2 runs (2 to 11 atoms): 60 to 92 s each on 8 vCPUs (AMD EPYC).", "HSE06-D3(BJ) single point in our DFT code, with a search for lower electronic states, 2 runs (101 atoms): 112 to 121 s each on 16 vCPUs (AMD EPYC).", "ωB97M-V single point in our DFT code, with a search for lower electronic states, 2 runs (101 atoms): 477 to 789 s each on 16 vCPUs (AMD EPYC, Intel Xeon).", "r²SCAN+rVV10 single point of a molecule in our DFT code, with a search for lower electronic states (26 atoms): 73 s on 16 vCPUs (AMD EPYC).", "rev-vdW-DF2 single point of a molecule in our DFT code, with a search for lower electronic states (26 atoms): 57 s on 16 vCPUs (Intel Xeon).", "RPBE single point of a molecule in our DFT code, with a search for lower electronic states (26 atoms): 34 s on 16 vCPUs (Intel Xeon).", "HSE06-D3(BJ) single point of a molecule in our DFT code, with a search for lower electronic states (26 atoms): 186 s on 16 vCPUs (Intel Xeon).", "ωB97M-V single point of a molecule in our DFT code, with a search for lower electronic states (26 atoms): 207 s on 16 vCPUs (Intel Xeon)."]}